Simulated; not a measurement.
{"formula": "ScAgSn", "space_group": "P-62m", "property": "Bader charges", "method": {"name": "r²SCAN, with Bader's analysis of the density", "program": "our DFT code", "known_error": "In our tests on over 100 crystals, our DFT code's and VASP's mean charges of an element differed by 0.01 e in the median, and by about 0.3 e at most, in perchlorates, where our DFT code's match a calculation with all the electrons."}, "notes": ["Sites are numbered by element in the order of the structure's list, and are given only where an element's atoms differ by 0.05 e or more.", "A Bader charge is not an oxidation state: in a salt it's usually smaller, and in an alloy it also counts how the atoms share the space.", "Our own script averages the atoms' charges, and gives any maximum of the density on a bond between two like atoms of a non-metal or metalloid to those atoms.", "Electrons between the atoms, as in an electride, count as an atom's unless the density has a maximum there.", "The values leave out spin–orbit coupling.", "The remaining notes are on the crystal's structure and ground state.", "A real form can lie above another if it is made at high pressure or temperature. DFT can also misrank two forms, as r²SCAN puts rutile above anatase, and hcp Co above bcc."], "caution": "The crystal's structure or ground state is in some doubt; see the notes after the results.", "structure": {"cell": {"a": 7.152, "c": 4.328}, "sites": [["Sc", "3f", 0.4316, 0, 0], ["Ag", "3g", 0.7524, 0, 0.5], ["Sn", "1a", 0, 0, 0], ["Sn", "2d", "1/3", "2/3", 0.5]], "relaxed_in": "r²SCAN", "starting_structure": "a calculated one from the Materials Project"}, "values": {"mean_charges_e": {"Sc": 1.52, "Ag": -0.57, "Sn": -0.95}, "charges_of_unlike_sites_e": {"Sn1": -0.53, "Sn2": -1.17}, "mean_basin_volumes_Å3": {"Sc": 13.0, "Ag": 22.1, "Sn": 28.8}}, "ground_state": {"method": "r²SCAN", "program": "our DFT code", "energy_above_hull_meV_per_atom": 8, "magnetic_order": "none"}, "notes_on_the_results": {"notes": ["The remaining notes are on the crystal's structure and ground state.", "The crystal lies 8 meV per atom above another structure of this formula, one built by analogy with a form of LuAgSn, in space group P6_3mc."]}, "run_times": {"this_property": ["Our DFT code, r²SCAN single point with Bader charges (9 atoms, 588 k-points): 46 s on 4 vCPUs (Intel Xeon)."]}}